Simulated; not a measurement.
{"formula": "NbTe2", "space_group": "C2/m", "property": "lattice thermal conductivity", "of": {"temperature_K": 300}, "method": {"name": "the phonons' Boltzmann equation with three-phonon, four-phonon and isotope scattering but none by electrons, and wave-like tunnelling between branches, on forces from r²SCAN+rVV10", "program": "The DFT code, phono3py 4.13 and FourPhonon 1.3, with our own scripts for the force constants", "known_error": "In our test on six metals, against the lattice's part in published calculations that have the electrons' scattering, three came within 15% and three were about 2 to 4 times too high, and four carbides and nitrides that we checked for their high values were 4 to 9 times too high."}, "notes": ["The conductivity is a mean over directions, for the perfect lattice as it is at 0 K, whether or not that survives to this temperature.", "The force constants were fitted to the forces in 158 randomly displaced supercells, without the long-range forces of Born charges, which need a gap.", "Across weak bonds the value is the least sure: in three layered crystals, other random supercells moved it by 11 to 24%, and the ratio of the best direction to the worst by up to 37%.", "The strongest bonds set the cubic forces' share, which says little of a loosely held atom.", "The carriers' medians are weighted by the heat that each mode carries, and that of the free path needn't be the product of the other two. These medians follow whichever modes still carry the heat, so more scattering can raise them.", "The carriers' speed along a direction is only its part that way, and the figures that name no direction are of the mean.", "Branches are counted from the lowest at each wavevector.", "The phonons' mesh has 1,190 wavevectors, and a listed mode's share of the heat is that of all its equivalent wavevectors together. The modes nearest Γ also stand for the longer waves that the mesh misses, so their shares, and those of the lowest frequencies, depend on the mesh.", "Tunnelling between branches is in the conductivity, and is left out of the shares of the heat and of the medians. Tunnelling isn't calculated again for any figure in grains, with one isotope or without four-phonon scattering.", "The grains' walls are taken to scatter every phonon.", "The heat capacity and the diffusivity too are the vibrations' alone.", "The supercells' electrons are smeared by 0.2 eV, which weakens any anomaly that comes from the Fermi surface.", "Wavevectors q are in the reciprocal axes of the conventional cell.", "The values leave out spin–orbit coupling."], "caution": "Some of these results are doubtful; see the notes after them.", "values": {"conductivity_W_per_m_K": 5.1, "conductivity_by_axis_W_per_m_K": {"a": 2.7, "b": 6.8, "c": 3.9}, "principal_conductivities_W_per_m_K": [1.6, 6.8, 6.8], "isotopically_pure_conductivity_W_per_m_K": 5.1, "conductivity_in_100_nm_grains_W_per_m_K": 3.3, "lattice_thermal_diffusivity_mm2_per_s": 3.4, "isochoric_heat_capacity_MJ_per_m3_K": 1.49, "heat_carriers": {"median_free_path_nm": 35, "median_speed_km_per_s": 1.8, "median_lifetime_ps": 20, "percent_of_heat_capacity_that_carries_half_the_heat": 2.5}, "heat_carriers_along_the_best_direction": {"median_speed_km_per_s": 1.4, "median_lifetime_ps": 12, "percent_of_heat_capacity_that_carries_half_the_heat": 3.3}, "heat_carriers_along_the_worst_direction": {"median_speed_km_per_s": 0.99, "median_lifetime_ps": 46, "percent_of_heat_capacity_that_carries_half_the_heat": 0.39}, "frequency_below_which_heat_is_carried_cm-1": {"50%": 42, "90%": 90}, "percent_of_heat_by_frequency_cm-1": {"0 to 20": 16, "20 to 40": 32, "40 to 60": 20, "60 to 80": 17, "80 to 100": 8, "100 to 120": 2, "120 to 140": 2, "over 140": 3}, "percent_of_heat_by_branch": {"1": 18, "2": 22, "3": 26, "4": 9, "5": 8, "6": 3, "7 to 27": 13}, "modes_that_carry_the_most_heat": [{"branch": 3, "at": "q = (1/5, 0, 0)", "equivalent_wavevectors": 2, "frequency_cm-1": 15, "speed_km_per_s": 3.4, "lifetime_ps": 170, "percent_of_heat": 2.0}, {"branch": 3, "at": "q = (0, 1/17, 1/7)", "equivalent_wavevectors": 4, "frequency_cm-1": 28, "speed_km_per_s": 3.7, "lifetime_ps": 65, "percent_of_heat": 1.7}, {"branch": 3, "at": "q = (0, 1/17, 0)", "equivalent_wavevectors": 2, "frequency_cm-1": 18, "speed_km_per_s": 3.2, "lifetime_ps": 130, "percent_of_heat": 1.6}, {"branch": 3, "at": "q = (0, 0, 1/7)", "equivalent_wavevectors": 2, "frequency_cm-1": 21, "speed_km_per_s": 3.9, "lifetime_ps": 92, "percent_of_heat": 1.5}, {"branch": 3, "at": "q = (1/5, 1/17, 0)", "equivalent_wavevectors": 4, "frequency_cm-1": 27, "speed_km_per_s": 3.6, "lifetime_ps": 56, "percent_of_heat": 1.4}, {"branch": 3, "at": "q = (1/5, 1/17, −1/7)", "equivalent_wavevectors": 4, "frequency_cm-1": 23, "speed_km_per_s": 2.8, "lifetime_ps": 85, "percent_of_heat": 1.2}, {"branch": 2, "at": "q = (1/5, 1/17, 0)", "equivalent_wavevectors": 4, "frequency_cm-1": 14, "speed_km_per_s": 2.0, "lifetime_ps": 140, "percent_of_heat": 1.1}, {"branch": 2, "at": "q = (0, 0, 1/7)", "equivalent_wavevectors": 2, "frequency_cm-1": 11, "speed_km_per_s": 2.3, "lifetime_ps": 180, "percent_of_heat": 1.0}], "heat_capacity_weighted_anharmonic_linewidth_percent_of_frequency": 1.1, "cubic_forces_at_classical_thermal_displacements_percent_of_harmonic": 16, "four_phonon_percent_of_heat_carrying_phonons_scattering": 6, "tunnelling_percent_of_conductivity": 1}, "measured": ["Measured: thermal conductivity 0.019 W/(cm K) (ceramic, 300 K, sintered bar)."], "structure": {"cell": {"a": 14.75, "b": 3.677, "c": 9.444, "beta": 110.59}, "sites": [["Nb", "2a", 0, 0, 0], ["Nb", "4i", 0.362, 0, 0.7106], ["Te", "4i", 0.004, 0, 0.3067], ["Te", "4i", 0.2956, 0, 0.381], ["Te", "4i", 0.3516, 0, 0.9874]], "relaxed_in": "r²SCAN+rVV10", "starting_structure": "a measured one from the Crystallography Open Database"}, "ground_state": {"method": "r²SCAN+rVV10", "program": "dft", "energy_above_hull_meV_per_atom": 0, "magnetic_order": "none"}, "notes_on_the_results": {"notes": ["Its phonons live so long that scattering by electrons, which is left out, may well dominate. So the conductivity may be several times too high, and fall too fast with temperature.", "The direction of the lowest principal value lies 28° from a.", "In r²SCAN+rVV10 the crystal has no gap, or one of under 0.1 eV. Heat that electrons carry, which is most of a good metal's, is left out, and so is their scattering of phonons. In our test, InAs, InSb and black phosphorus, whose calculated gaps are under 0.1 eV, came within 13% of their measured conductivities. Cu, TiC and θ-TaN came within 15% of the lattice's part in published calculations that have that scattering, but W was 4 times as high. Al was about 2 to 3.5 times as high as published even without it. TiN, HfN, TaC and NbC, which were checked for their high values, were 4 to 9 times as high as published lattice parts.", "The conductivity would be 8% higher without four-phonon scattering, and 3% lower in the relaxation-time approximation.", "Our own correction for the longest sound waves, which phono3py's mesh samples poorly, gives 8% of the conductivity.", "A separate calculation of its harmonic spectrum, by frozen waves, found no imaginary mode at its own wavevectors."]}, "run_times": {"this_property": ["Drawing of randomly displaced supercells: 1 s on 4 vCPUs (Intel Xeon).", "r²SCAN+rVV10 single point, 162 runs: from 14 s (27 atoms, 3×3×3 k-mesh) to 63 s (45 atoms, 24 k-points) on 16 vCPUs, summing to 80 min.", "phono3py and FourPhonon, phonon Boltzmann transport with three-phonon scattering and randomly sampled four-phonon processes, after a fit of force constants to given forces (9 atoms, 1,190 three-phonon q-points): 6.2 min on 16 vCPUs (Intel Xeon).", "Together these used 23 vCPU-hours."]}}